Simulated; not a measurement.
{"property": "hyperfine couplings of a paramagnetic defect, as ESR and ENDOR would see them", "host": "diamond", "formula": "C", "defect": "Zn on a site of C", "symbol": "Zn_C", "charge": 0, "spin_S": "1", "method": "Every coupling is calculated by DFT, and not measured, in the plane-wave PAW program VASP 6.6.1 (a patched build), with the tensors as in Szász, Hornos, Marsman and Gali (Phys. Rev. B 88, 075202). Each is under its method's name: the screened hybrid HSE06; DD-PBE0, an unscreened hybrid with a share of 1/ε∞ = 0.173 of exact exchange (with ε∞ from r²SCAN in our DFT code); the meta-GGA r²SCAN; or the GGA PBEsol. With less exact exchange a trapped carrier tends to spread further. The cell has 216 sites, on r²SCAN's lattice from our DFT code, with the Γ point alone, a cutoff of 400 eV and the PAW files C and Zn_GW. The starting structure and the spin came from an earlier search over sites, shapes and spins, in r²SCAN and HSE06 in our DFT code. HSE06 relaxed it at that spin, aiming at forces under 0.05 eV/Å. Each method was then made self-consistent at that one structure and spin, from HSE06's orbitals. The contact term includes VASP's perturbative term for the core's polarisation at C, which VASP finds with a GGA's potential in every method. It leaves out the frozen core's polarisation at Zn. No zero-field splitting is given, since this method can't give one for spins on heavier atoms or on separate anions. The calculation is scalar-relativistic, with no spin–orbit coupling, and so has no g shift and no orbital term. It has no vibrations either. Nuclear spins, moments and abundances are from EasySpin's table, after Stone (IAEA INDC(NDS)-0658 and 0650). For Zn the quadrupole moment is from Stone's later table (INDC(NDS)-0833).", "lab_check": "For nuclei other than transition-metal guests' own, the method passed its check against 73 measured couplings of 45 centres: HSE06's median error in a coupling's size was 7%, with 65 within 30%. DD-PBE0's was 7%, r²SCAN's 10% and PBEsol's 19%. HSE06's median error in 16 measured quadrupole couplings' sizes was 8%, and 58 of 71 centres had the point group of their source's model. Signs weren't checked, and many of the measured values were read from abstracts or from others' tables. Another 8 measured centres have no finished calculation.", "known_error": "In tests in HSE06 on a few centres, the largest coupling of the atom with the most spin changed by up to 7% in a cell twice as large (5 centres, in SiC, AlN, Si₃N₄ and HfO₂), by up to 3% with a higher cutoff and finer grids (9 centres), and by under 1% when relaxed further (10). In the first two of those tests, weaker couplings changed by up to 11% and 6%. All of those were at the Γ point. For five more centres in smaller cells of InGaZnO₄, In₂O₃ and ZnO, three of them at a mean-value point, the higher cutoff and finer grids changed none by over 4%. In narrower gaps the spin reaches further, and the errors are larger: for Se⁺ in Si, in PBEsol, 512 sites on a mesh changed the nearest Si's coupling by about 20%, and a weaker one by over a factor of two. Each PAW file was tested on a few small radicals or free ions, against all-electron X2C in PySCF in the same functional, with the coupling's operator by our own code. Each isotope below has VASP's error in a for the worst test with s-like spin, and for the worst with pure p or d spin, whose a comes from polarisation alone, where there was such a test. Those errors are percentages of the all-electron HSE06 value, and a positive one lies on the side away from zero. With p or d spin, much of r²SCAN's and PBEsol's difference from HSE06 in a is this error in the core's treatment, so b and the atoms' spins compare the functionals more fairly. The field gradients weren't tested in that way. Quadrupole couplings of B, Zn, Ga, Ge and In may be somewhat off. Searching 47 defects again, with three times the random moves, found a state that was over 0.1 eV lower at 5 of their 154 stable charges (3%), all in oxides.", "definitions": "Couplings are for H = S·A·I, with the state's whole spin S, and include the sign of the isotope's magnetic moment. The isotropic part a is the contact term. The axial part b is half of the dipolar principal value of largest size, so an axial tensor has a + 2b along its axis and a − b across it. At g = 2, 28.0 MHz splits a line by 1 mT. Vzz is the electric field gradient's principal value of largest size, and η is |Vxx − Vyy|/|Vzz|. In the methods other than HSE06, b and Vzz are from the principal values whose axes lie nearest to HSE06's. An atom's spin is the net spin, in electrons, of all the space that is nearer to it than to any other atom, so a vacancy's is shared among its neighbours. The parts by angular momentum are those within its PAW sphere, which misses much of a diffuse orbital and can take in some of a neighbour's. Places are in Å from the defect's middle. They and the axes are in the Cartesian frame of the primitive cell below. A small v is a vacancy.", "notes": ["Another state, with Sz = 0, was relaxed too, and in HSE06 lies 0.05 eV above this one. That one has opposed spins, and so is a mixture of spin states, whose own energies usually lie further apart.", "The a of Zn is rough here, as it leaves out the core's polarisation. VASP's term for that is 16% of it in PBEsol."], "structure_in_HSE06": {"in_words": "One Zn lies on a 4-fold site of C, with 4 C at 1.78 to 1.84 Å.", "atoms_as_element_x_y_z_spin": ["Zn 0.00 0.00 0.00 0.25", "C -0.96 -1.06 1.06 0.13", "C -0.96 1.06 -1.06 0.13", "C 1.10 -1.04 -1.05 0.42", "C 1.11 1.05 1.04 0.42"]}, "spin_on_all_atoms_by_element": {"HSE06": {"C": 1.75, "Zn": 0.25}, "DD-PBE0": {"C": 1.75, "Zn": 0.25}, "r²SCAN": {"C": 1.76, "Zn": 0.24}, "PBEsol": {"C": 1.75, "Zn": 0.25}}, "isotopes": {"⁶⁷Zn": {"I": "5/2", "γ/2π_MHz/T": 2.669, "Q_barn": 0.122, "natural_abundance_percent": 4.1, "tests_on_radicals": {"with s-like spin": {"all_electron_a_in_HSE06_MHz": 577, "VASP's_error_percent": {"HSE06": -2, "r²SCAN": -1, "PBEsol": 0}}, "VASP's_error_in_b_in_HSE06_percent": 3}}, "¹³C": {"I": "1/2", "γ/2π_MHz/T": 10.708, "natural_abundance_percent": 1.07, "tests_on_radicals": {"with s-like spin": {"all_electron_a_in_HSE06_MHz": 288, "VASP's_error_percent": {"HSE06": 1, "r²SCAN": 9, "PBEsol": 5}}, "with pure p spin": {"all_electron_a_in_HSE06_MHz": 83.2, "VASP's_error_percent": {"HSE06": 5, "r²SCAN": 40, "PBEsol": 19}}, "VASP's_error_in_b_in_HSE06_percent": 3}}}, "about_the_shells": "No symmetry was imposed on the runs. The approximate point group has those of the crystal's operations that keep the nearby atoms within 0.07 Å (0.2 Å in a flexible network, if its bonds match), and the main spins and their couplings within 15%, in HSE06 or on a mesh if one was run. Spins and tensors are averaged over it, since the supercell and its k-point often have less symmetry than the defect. Where they split like nuclei by more than that, the group found is too low. A shell is the nuclei of one element that lie about as far from the defect's middle and whose principal values match within about 5% of the largest, by symmetry or by chance. Its values are their mean, and its place, neighbours and axis are those of one of them. Only the defect's own atoms, those with the most spin and the most strongly coupled are given, and none that lies nearly as close to the defect's image in the next cell. The values are for one frozen structure, whose spin can be gathered on fewer atoms than ESR finds. A real centre that hops or tunnels between like distortions shows their average, and one on another of the host's sites may differ.", "approximate_point_group": "C2v", "shells": [{"nucleus": "⁶⁷Zn", "count": 1, "role": "the defect's own", "place_Å": "0.00 0.00 0.00", "from_the_nearest_atom_with_the_most_spin_Å": 1.84, "neighbours": "4 C at 1.78 to 1.84 Å", "spin_on_each_atom": {"HSE06": 0.246, "DD-PBE0": 0.249, "r²SCAN": 0.243, "PBEsol": 0.252}, "spin_in_its_sphere_in_HSE06": {"s": -0.014, "p": 0.242, "d": 0.114}, "isotropic_a_MHz": {"HSE06": -45.1, "DD-PBE0": -38.1, "r²SCAN": -38.5, "PBEsol": -12.6}, "axial_b_MHz": {"HSE06": -11.7, "DD-PBE0": -11.5, "r²SCAN": -11.1, "PBEsol": -10.8}, "principal_values_in_HSE06_MHz": [-68.5, -35.0, -31.7], "axis_of_b_in_HSE06": "0.00 0.71 -0.71", "quadrupole_coupling_eQVzz/h_MHz": {"HSE06": -62.2, "DD-PBE0": -61.0, "r²SCAN": -59.3, "PBEsol": -56.3}, "η_in_HSE06": 0.33}, {"nucleus": "¹³C", "count": 2, "role": "the one with the most spin in HSE06", "place_Å": "1.10 -1.04 -1.05", "neighbours": "3 C at 1.49 to 1.50 Å and 1 Zn at 1.84 Å", "spin_on_each_atom": {"HSE06": 0.42, "DD-PBE0": 0.402, "r²SCAN": 0.392, "PBEsol": 0.344}, "spin_in_its_sphere_in_HSE06": {"s": 0.019, "p": 0.28}, "isotropic_a_MHz": {"HSE06": 35.7, "DD-PBE0": 31.2, "r²SCAN": 42.7, "PBEsol": 20.1}, "core's_part_of_a_in_HSE06_MHz": -30.6, "axial_b_MHz": {"HSE06": 25.6, "DD-PBE0": 24.7, "r²SCAN": 24.7, "PBEsol": 20.9}, "principal_values_in_HSE06_MHz": [86.9, 10.7, 9.43], "axis_of_b_in_HSE06": "-0.58 0.58 0.58"}, {"nucleus": "¹³C", "count": 2, "place_Å": "-0.96 1.06 -1.06", "from_the_nearest_atom_with_the_most_spin_Å": 2.94, "neighbours": "3 C at 1.48 to 1.51 Å and 1 Zn at 1.78 Å", "spin_on_each_atom": {"HSE06": 0.133, "DD-PBE0": 0.132, "r²SCAN": 0.129, "PBEsol": 0.124}, "spin_in_its_sphere_in_HSE06": {"s": 0.005, "p": 0.088}, "isotropic_a_MHz": {"HSE06": 8.84, "DD-PBE0": 7.37, "r²SCAN": 9.49, "PBEsol": 4.06}, "core's_part_of_a_in_HSE06_MHz": -9.76, "axial_b_MHz": {"HSE06": 8.21, "DD-PBE0": 8.07, "r²SCAN": 8.11, "PBEsol": 7.26}, "principal_values_in_HSE06_MHz": [25.3, 1.08, 0.18], "axis_of_b_in_HSE06": "0.71 -0.50 0.50"}, {"nucleus": "¹³C", "count": 6, "place_Å": "0.95 2.70 2.69", "from_the_nearest_atom_with_the_most_spin_Å": 2.34, "neighbours": "4 C at 1.53 to 1.55 Å", "spin_on_each_atom": {"HSE06": 0.038, "DD-PBE0": 0.038, "r²SCAN": 0.039, "PBEsol": 0.037}, "spin_in_its_sphere_in_HSE06": {"s": 0.004, "p": 0.026}, "isotropic_a_MHz": {"HSE06": 13.5, "DD-PBE0": 12.9, "r²SCAN": 14.6, "PBEsol": 11.2}, "core's_part_of_a_in_HSE06_MHz": -2.56, "axial_b_MHz": {"HSE06": 2.66, "DD-PBE0": 2.64, "r²SCAN": 2.74, "PBEsol": 2.49}, "principal_values_in_HSE06_MHz": [18.8, 10.9, 10.7], "axis_of_b_in_HSE06": "0.47 0.62 0.62"}, {"nucleus": "¹³C", "count": 4, "place_Å": "1.86 1.81 0.00", "from_the_nearest_atom_with_the_most_spin_Å": 1.49, "neighbours": "4 C at 1.49 to 1.56 Å", "spin_on_each_atom": {"HSE06": 0.006, "DD-PBE0": 0.007, "r²SCAN": 0.005, "PBEsol": 0.013}, "spin_in_its_sphere_in_HSE06": {"s": -0.002, "p": -0.003}, "isotropic_a_MHz": {"HSE06": -7.8, "DD-PBE0": -7.04, "r²SCAN": -7.11, "PBEsol": -5.01}, "core's_part_of_a_in_HSE06_MHz": 0.06, "axial_b_MHz": {"HSE06": 1.14, "DD-PBE0": 1.15, "r²SCAN": 1.17, "PBEsol": 1.16}, "principal_values_in_HSE06_MHz": [-9.36, -8.52, -5.53], "axis_of_b_in_HSE06": "0.69 0.72 0.06"}, {"nucleus": "¹³C", "count": 2, "place_Å": "0.06 1.81 1.80", "from_the_nearest_atom_with_the_most_spin_Å": 1.5, "neighbours": "4 C at 1.50 to 1.56 Å", "spin_on_each_atom": {"HSE06": 0.011, "DD-PBE0": 0.013, "r²SCAN": 0.011, "PBEsol": 0.019}, "spin_in_its_sphere_in_HSE06": {"s": -0.002, "p": 0.001}, "isotropic_a_MHz": {"HSE06": -6.3, "DD-PBE0": -5.61, "r²SCAN": -5.34, "PBEsol": -3.83}, "core's_part_of_a_in_HSE06_MHz": -0.34, "axial_b_MHz": {"HSE06": 1.29, "DD-PBE0": 1.32, "r²SCAN": 1.36, "PBEsol": 1.36}, "principal_values_in_HSE06_MHz": [-8.23, -6.94, -3.72], "axis_of_b_in_HSE06": "-0.12 0.70 0.70"}, {"nucleus": "¹³C", "count": 4, "place_Å": "-2.64 -0.89 2.70", "from_the_nearest_atom_with_the_most_spin_Å": 4.53, "neighbours": "4 C at 1.53 to 1.55 Å", "spin_on_each_atom": {"HSE06": 0.015, "DD-PBE0": 0.016, "r²SCAN": 0.017, "PBEsol": 0.017}, "spin_in_its_sphere_in_HSE06": {"s": 0.002, "p": 0.01}, "isotropic_a_MHz": {"HSE06": 5.46, "DD-PBE0": 5.41, "r²SCAN": 6.12, "PBEsol": 5.14}, "core's_part_of_a_in_HSE06_MHz": -1.02, "axial_b_MHz": {"HSE06": 1.15, "DD-PBE0": 1.17, "r²SCAN": 1.24, "PBEsol": 1.19}, "principal_values_in_HSE06_MHz": [7.76, 4.33, 4.28], "axis_of_b_in_HSE06": "0.67 0.40 -0.62"}, {"nucleus": "¹³C", "count": 2, "place_Å": "2.73 -0.89 0.89", "from_the_nearest_atom_with_the_most_spin_Å": 2.53, "neighbours": "4 C at 1.54 to 1.55 Å", "spin_on_each_atom": {"HSE06": 0.011, "DD-PBE0": 0.011, "r²SCAN": 0.012, "PBEsol": 0.011}, "spin_in_its_sphere_in_HSE06": {"s": 0.001, "p": 0.008}, "isotropic_a_MHz": {"HSE06": 3.31, "DD-PBE0": 3.07, "r²SCAN": 3.67, "PBEsol": 2.34}, "core's_part_of_a_in_HSE06_MHz": -0.84, "axial_b_MHz": {"HSE06": -0.54, "DD-PBE0": -0.53, "r²SCAN": -0.53, "PBEsol": -0.51}, "principal_values_in_HSE06_MHz": [4.13, 3.56, 2.24], "axis_of_b_in_HSE06": "0.36 0.66 -0.66"}], "agreement_between_methods": {"about": "Each is against HSE06. The overlap is 1 − Σ|s − s′|/Σ(|s| + |s′|) over all atoms, and is 1 where their spins are the same. The counts and the mean are over the shells above that have a principal value of 5 MHz or more in HSE06, and the mean is of the changes' sizes, in the principal value whose axis lies nearest to that of HSE06's largest.", "DD-PBE0": {"overlap_of_the_atoms'_spins": 0.98, "shells_with_the_same_sign_of_a": "7 of 7", "same_strongest_shell": true, "mean_change_in_the_largest_principal_value_percent": 6}, "r²SCAN": {"overlap_of_the_atoms'_spins": 0.96, "shells_with_the_same_sign_of_a": "7 of 7", "same_strongest_shell": true, "mean_change_in_the_largest_principal_value_percent": 8}, "PBEsol": {"overlap_of_the_atoms'_spins": 0.91, "shells_with_the_same_sign_of_a": "7 of 7", "same_strongest_shell": true, "mean_change_in_the_largest_principal_value_percent": 25}}, "host_crystal": {"space_group": "Fd-3m", "primitive_cell_Å": ["0.0000 1.7799 -1.7799", "-1.7799 -1.7799 0.0000", "0.0000 1.7799 1.7799"], "supercell_matrix": [[-3, 0, 3], [-3, 0, -3], [-3, -6, -3]], "nearest_image_Å": 10.7}, "run_times": ["a rough start in PBEsol or PBEsol+U, an HSE06 relaxation, and the couplings in HSE06 and then in the three other methods, in VASP (216 atoms): 2,983 s on 16 vCPUs (AMD EPYC).", "a rough start in PBEsol or PBEsol+U and an HSE06 relaxation of the other state, in VASP (216 atoms): 1,262 s on 16 vCPUs (Intel Xeon)."]}